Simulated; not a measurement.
{"formula": "BaGd2O4", "space_group": "Fd-3m", "property": "lattice thermal conductivity", "of": {"temperature_K": 600}, "method": {"name": "the phonons' Boltzmann equation with three-phonon, four-phonon and isotope scattering but none by spins, and wave-like tunnelling between branches, on forces from r²SCAN", "program": "The DFT code, phono3py 4.13 and FourPhonon 1.3, with our own scripts for the force constants", "known_error": "In our test of r²SCAN near 300 K on 7 crystals with such strongly damped phonons, it was typically a factor of 1.4 from the measured value, and mostly too low. None of those was a metal or a magnet, or held hydrogen."}, "notes": ["The crystal is taken as perfectly ordered, and any mixing of its elements on one kind of site, as in a solid solution, would usually lower the conductivity, and greatly if their masses differ widely.", "The conductivity is a mean over directions, for the perfect lattice as it is at 0 K, whether or not that survives to this temperature.", "The force constants were fitted to the forces in 44 randomly displaced supercells, with Born charges found by perturbation theory with PBEsol, on the crystal as relaxed in that.", "The strongest bonds set the cubic forces' share, which says little of a loosely held atom.", "The carriers' medians are weighted by the heat that each mode carries, and that of the free path needn't be the product of the other two. These medians follow whichever modes still carry the heat, so more scattering can raise them.", "Branches are counted from the lowest at each wavevector.", "The phonons' mesh has 729 wavevectors, and a listed mode's share of the heat is that of all its equivalent wavevectors together. The modes nearest Γ also stand for the longer waves that the mesh misses, so their shares, and those of the lowest frequencies, depend on the mesh.", "Tunnelling between branches is in the conductivity, and is left out of the shares of the heat and of the medians.", "The grains' walls are taken to scatter every phonon.", "The heat capacity and the diffusivity too are the vibrations' alone.", "Wavevectors q are in the reciprocal axes of the conventional cell.", "The remaining notes are on the crystal's structure and ground state.", "The gap in r²SCAN is typically 20 to 30% too narrow, by our tests.", "r²SCAN can choose the wrong magnetic order, or give one to a crystal that really has none."], "caution": "Some of these results are doubtful; see the notes after them.", "structure": {"origin_choice": 2, "cell": {"a": 10.088}, "sites": [["Ba", "8a", 0.125, 0.125, 0.125], ["Gd", "16d", 0.5, 0.5, 0.5], ["O", "32e", 0.2698, 0.2698, 0.2698]], "relaxed_in": "r²SCAN", "starting_structure": "a calculated one from the Open Quantum Materials Database"}, "values": {"conductivity_W_per_m_K": 4.1, "isotopically_pure_conductivity_W_per_m_K": 4.1, "conductivity_in_100_nm_grains_W_per_m_K": 2.7, "frequency_below_which_heat_is_carried_in_100_nm_grains_cm-1": {"50%": 51, "90%": 134}, "percent_of_heat_by_the_lowest_three_branches_in_100_nm_grains": 74, "lattice_thermal_diffusivity_mm2_per_s": 1.9, "isochoric_heat_capacity_MJ_per_m3_K": 2.17, "heat_carriers": {"median_free_path_nm": 48, "median_speed_km_per_s": 2.3, "median_lifetime_ps": 17, "percent_of_heat_capacity_that_carries_half_the_heat": 0.65}, "frequency_below_which_heat_is_carried_cm-1": {"50%": 39, "90%": 110}, "percent_of_heat_by_frequency_cm-1": {"0 to 20": 14, "20 to 40": 36, "40 to 60": 27, "60 to 80": 8, "80 to 100": 4, "100 to 120": 3, "120 to 140": 3, "140 to 160": 1, "over 160": 5}, "percent_of_heat_by_branch": {"1": 26, "2": 29, "3": 28, "4": 1, "5": 2, "6": 1, "7 to 42": 12}, "modes_that_carry_the_most_heat": [{"branch": 3, "at": "q = (1/9, 1/9, 1/9)", "equivalent_wavevectors": 8, "frequency_cm-1": 32, "speed_km_per_s": 4.9, "lifetime_ps": 45, "percent_of_heat": 9.6}, {"branch": 3, "at": "q = (2/9, 0, 0)", "equivalent_wavevectors": 6, "frequency_cm-1": 33, "speed_km_per_s": 4.5, "lifetime_ps": 46, "percent_of_heat": 5.7}, {"branch": 3, "at": "q = (1/3, 1/9, 1/9)", "equivalent_wavevectors": 24, "frequency_cm-1": 56, "speed_km_per_s": 4.3, "lifetime_ps": 15, "percent_of_heat": 5.1}, {"branch": 2, "at": "q = (1/9, 1/9, 1/9)", "equivalent_wavevectors": 8, "frequency_cm-1": 13, "speed_km_per_s": 2.0, "lifetime_ps": 120, "percent_of_heat": 3.9}, {"branch": 1, "at": "q = (1/9, 1/9, 1/9)", "equivalent_wavevectors": 8, "frequency_cm-1": 13, "speed_km_per_s": 2.0, "lifetime_ps": 120, "percent_of_heat": 3.9}, {"branch": 1, "at": "q = (1/3, 1/9, 1/9)", "equivalent_wavevectors": 24, "frequency_cm-1": 27, "speed_km_per_s": 2.6, "lifetime_ps": 28, "percent_of_heat": 3.5}, {"branch": 3, "at": "q = (2/9, 2/9, 0)", "equivalent_wavevectors": 12, "frequency_cm-1": 49, "speed_km_per_s": 4.4, "lifetime_ps": 18, "percent_of_heat": 3.4}, {"branch": 2, "at": "q = (1/3, 1/9, 1/9)", "equivalent_wavevectors": 24, "frequency_cm-1": 29, "speed_km_per_s": 2.3, "lifetime_ps": 30, "percent_of_heat": 2.9}], "heat_capacity_weighted_anharmonic_linewidth_percent_of_frequency": 5.9, "cubic_forces_at_classical_thermal_displacements_percent_of_harmonic": 23, "four_phonon_percent_of_heat_carrying_phonons_scattering": 7, "tunnelling_percent_of_conductivity": 11}, "ground_state": {"method": "r²SCAN", "program": "dft", "energy_above_hull_meV_per_atom": 28, "magnetic_order": "antiferromagnetic"}, "notes_on_the_results": {"notes": ["The forces are those of the antiferromagnetic state that was calculated, at 0 K. Its spins then have less symmetry than the crystal, so the fit averages the force constants over their domains, and misses the harmonic forces by 1.4%. Heat that the spins carry is left out, and so is their scattering of phonons. That scattering would lower the lattice's part, above all where the spins are disordered. In our test at 300 K, MnF₂, MnO and MnTe, and NiO and Fe₂O₃ with a U, came out at 0.7 to 1.4 times their measured conductivities, but Cr₂O₃ at 3.4 times.", "The conductivity would be 7% higher without four-phonon scattering, and 1% lower in the relaxation-time approximation.", "Our own correction for the longest sound waves, which phono3py's mesh samples poorly, gives 13% of the conductivity.", "Tunnelling isn't calculated again for the mean values without four-phonon scattering, with one isotope of each element and in grains, but is held at 0.46 W/(m K).", "By the fitted force constants, the lowest optical mode at Γ is 78 cm⁻¹, with 95% of its kinetic energy on Gd; and the lowest mode of the waves that double the cell, at L, is 45 cm⁻¹, moving the atoms mostly across the wavevector, with 68% of its kinetic energy on Gd, 20% on Ba and 13% on O.", "At 600 K its phonons are strongly damped. Heat then also shifts their frequencies, which is left out, and can change the value by a third or more.", "A separate calculation of its harmonic spectrum, by frozen waves, found no imaginary mode at its own wavevectors.", "The remaining notes are on the crystal's structure and ground state.", "The crystal lies 28 meV per atom above another structure of this formula, one from the Materials Project in space group Pnma."]}, "run_times": {"this_property": ["Drawing of randomly displaced supercells: 1 s on 4 vCPUs (AMD EPYC).", "r²SCAN single point, 40 runs (spin-polarised): from 10 s (42 atoms, 4 k-points) to 67 s (70 atoms, 9 k-points) on 16 vCPUs (AMD EPYC), summing to 16 min.", "r²SCAN single point, 8 runs (56 atoms, 2 k-points, spin-polarised): 37 to 51 s each on 4 vCPUs (AMD EPYC), summing to 5.9 min.", "PBEsol single point, 2 runs (14 atoms, spin-polarised): 15 s (4×4×4 k-mesh) and 22 s (144 k-points) on 4 vCPUs (AMD EPYC).", "PBEsol relaxation (14 atoms, 4×4×4 k-mesh, spin-polarised, 5 steps): 11 s on 16 vCPUs (AMD EPYC).", "PBEsol single point with band energies (14 atoms, 144 k-points, bands at 54 k-points, spin-polarised): 17 s on 16 vCPUs (AMD EPYC).", "PBEsol single point with band energies (14 atoms, 144 k-points, bands at 8 k-points, spin-polarised): 28 s on 4 vCPUs (AMD EPYC).", "PBEsol DFPT permittivity and Born charges with their ground state (14 atoms, 75 k-points, spin-polarised): 2.1 min on 16 vCPUs (AMD EPYC).", "phono3py and FourPhonon, phonon Boltzmann transport with three-phonon scattering and randomly sampled four-phonon processes, after a fit of force constants to given forces (14 atoms, 729 three-phonon q-points): 1.9 min on 16 vCPUs (AMD EPYC).", "Together these used 6.0 vCPU-hours."]}}